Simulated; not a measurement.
{"formula": "CsKSn2O3", "space_group": "R-3m", "property": "effective masses", "method": {"name": "r²SCAN+rVV10 without spin–orbit coupling or phonons, as the bare bands' conductivity masses, averaged over each edge's carriers at 300 K", "program": "The DFT code and BoltzTraP2 26.3.1", "known_error": "In our tests against HSE06 with spin–orbit coupling, r²SCAN's mean masses were 8% off for the electrons of 12 semiconductors and 13% off for the holes of nine, which were mostly too light."}, "notes": ["A carrier's mass is the harmonic mean over directions.", "The distance to the next band is the least at one k-point, among the states within 0.1 eV of the edge.", "Spin–orbit coupling on its heavy atoms can change the masses markedly.", "The remaining notes are on the crystal's structure and ground state.", "The gap in r²SCAN+rVV10 is typically 20 to 30% too narrow, by our tests."], "values": {"electron_mass_mₑ": 0.44, "electron_masses_by_direction_mₑ": {"in the ab plane": 0.38, "along c": 0.61}, "electron_density_of_states_mass_mₑ": 0.72, "effective_density_of_conduction_states_at_300_K_per_cm3": 1.5e+19, "conduction_bottom_at": "Γ", "distance_to_the_next_conduction_band_eV": 0.0, "hole_mass_mₑ": 0.27, "hole_masses_by_direction_mₑ": {"in the ab plane": 0.23, "along c": 0.38}, "hole_density_of_states_mass_mₑ": 0.26, "effective_density_of_valence_states_at_300_K_per_cm3": 3.3e+18, "valence_top_at": "Γ", "distance_to_the_next_valence_band_eV": 2.1}, "structure": {"cell": {"a": 6.036, "c": 15.685}, "sites": [["Cs", "3a", 0, 0, 0], ["K", "3b", 0, 0, 0.5], ["Sn", "6c", 0, 0, 0.2342], ["O", "9d", 0.5, 0, 0.5]], "relaxed_in": "r²SCAN+rVV10", "starting_structure": "a calculated one, made by putting other elements into a structure from the Materials Project or the Crystallography Open Database and relaxing it with the learned potential PET-OMat"}, "ground_state": {"method": "r²SCAN+rVV10", "program": "dft", "energy_above_hull_meV_per_atom": 21, "magnetic_order": "none"}, "notes_on_the_results": {"notes": ["Two bands meet at the conduction bottom, to within 5 meV."]}, "run_times": {"this_property": ["r²SCAN+rVV10 single point with band energies, 4 runs (7 atoms, 4×4×4 k-mesh): from 10 s (bands at 82 k-points) to 12 s (bands at 73 k-points) on 4 vCPUs (Intel Xeon), summing to 44 s.", "r²SCAN+rVV10 single point with band energies, 2 runs (7 atoms, 4×4×4 k-mesh, bands at 320 k-points): 7 to 9 s each on 16 vCPUs (Intel Xeon).", "BoltzTraP2, band interpolation and Boltzmann transport (7 atoms, 3 bands, 279 irreducible k-points): 15 s on 4 vCPUs (AMD EPYC).", "Together these used 8.2 vCPU-minutes."]}}